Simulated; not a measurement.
{"formula": "V4Mo2Al3C3", "space_group": "C2/c", "property": "orbital make-up of the electronic states", "method": {"name": "r²SCAN, with Löwdin's projections of the states", "program": "our DFT code", "known_error": "In our tests on 61 crystals, our DFT code and VASP agreed within 0.05 eV on a centre and 1 point on a share nine times in ten, but another choice of orbitals often changes a share by 10 to 60% of itself, and typically moves a centre by 0.1 eV, or by 0.3 for an early metal's d and 0.7 for a metal's p."}, "notes": ["Our DFT code projects the states on free atoms' orbitals, made orthogonal by Löwdin's method, and our own script averages over energy, so counts and shares are approximate.", "A shell's centre is the mean energy of the middle 80% of its filled states, over all its element's atoms, and its marks are the means around their 10% and 90% points. Its count includes its share of the bonds, so a formally empty shell has one too.", "Energies are from the Fermi level, and states are counted down to −17 eV. A shell may have gaps between its marks, so its centre is a mean and needn't be a level. Weight in a distant band can pull a mark far out, and the centre too.", "Densities of states are of both spins, and are converged to about 5%, except beside narrow peaks and in dips. Those at the Fermi level are averaged over about 0.1 eV, so beside a steep edge they take in its tail.", "The rest of the states lies in shells that aren't named, such as most elements' outer s, or in no orbital, as between the atoms. Most metals' empty p shells aren't projected on, so their neighbours' counts and shares take in part of that weight."], "values": {"filled_shells": {"V 3d": {"electrons_per_atom": 3.9, "centre_eV": -2.66, "lower_mark_eV": -6.5, "upper_mark_eV": -0.4}, "Mo 4d": {"electrons_per_atom": 5.2, "centre_eV": -3.53, "lower_mark_eV": -7.8, "upper_mark_eV": -0.8}, "Al 3p": {"electrons_per_atom": 2.3, "centre_eV": -3.57, "lower_mark_eV": -7.4, "upper_mark_eV": -1.5}, "C 2p": {"electrons_per_atom": 3.2, "centre_eV": -5.07, "lower_mark_eV": -6.6, "upper_mark_eV": -3.3}}, "states_at_the_fermi_level_per_eV_per_atom": 0.46, "mean_states_per_eV_per_atom_in_ranges_from_the_fermi_level": {"−1.5 to 0 eV": 0.44, "−0.3 to 0 eV": 0.45, "0 to 0.3 eV": 0.69, "0 to 1.5 eV": 0.8}, "shares_at_the_fermi_level_percent": {"V 3d": 64, "Mo 4d": 26, "Al 3p": 5, "C 2p": 3, "the rest": 3}, "states_at_the_fermi_level_per_eV_per_atom_of_its_element": {"V 3d": 0.88, "Mo 4d": 0.72, "Al 3p": 0.089, "C 2p": 0.048}}, "structure": {"cell": {"a": 8.804, "b": 5.085, "c": 13.505, "beta": 102.53}, "sites": [["V", "8f", 0.1116, 0.085, 0.0848], ["V", "8f", 0.2226, 0.0825, 0.4152], ["Mo", "8f", 0.0525, 0.4177, 0.9101], ["Al", "4e", 0, 0.9282, 0.25], ["Al", "8f", 0.1727, 0.4104, 0.2503], ["C", "4c", 0.25, 0.25, 0], ["C", "8f", 0.086, 0.2421, 0.5]], "relaxed_in": "r²SCAN", "starting_structure": "a calculated one from the Open Quantum Materials Database"}, "ground_state": {"method": "r²SCAN", "program": "our DFT code", "energy_above_hull_meV_per_atom": 68, "magnetic_order": "none"}, "notes_on_the_results": {"notes": ["Within 1.5 eV of the Fermi level the density of states, per eV and atom and averaged over about 0.1 eV, is highest (1.36) at +1.40 eV. Within 1.5 eV of the Fermi level it is lowest (0.35) at −1.00 eV."]}, "run_times": {"this_property": ["Our DFT code, r²SCAN single point with density of states (24 atoms, 192 k-points, 1,125-point k-mesh for the density of states): 70 s on 16 vCPUs (AMD EPYC)."]}}